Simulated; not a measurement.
{"formula": "Mg4MnTe4Se", "space_group": "I-4", "property": "band gap", "method": {"name": "HSE06, without phonons or spin–orbit coupling, but for the values that name the coupling", "program": "dft", "known_error": "In our tests on eight chalcogenides of divalent manganese, HSE06 missed the measured gap by 0.3 eV on average, and was about 1 eV too narrow in the one oxide."}, "notes": ["Whether the gap is direct is judged in the zone of the magnetic cell, which is twice as large as the crystal's primitive cell and folds its bands.", "Excitations within a partly filled d shell can absorb light far below this gap.", "That is with the moments along c, and is only an estimate, since a magnet's band edges may be other states in the two methods.", "The remaining notes are on the crystal's structure and ground state.", "r²SCAN+rVV10 can choose the wrong magnetic order, or give one to a crystal that really has none."], "caution": "The crystal's structure or ground state is in some doubt; see the notes after the results.", "values": {"band_gap_eV": 3.2, "gap_type": "direct", "least_direct_gap_eV": 3.2, "band_gap_with_spin_orbit_eV": 3.01}, "structure": {"cell": {"a": 9.968, "c": 6.315}, "sites": [["Mg", "8g", 0.0946, 0.3089, 0.4828], ["Mn", "2a", 0, 0, 0], ["Te", "8g", 0.0989, 0.7985, 0.7536], ["Se", "2c", 0, 0.5, 0.25]], "relaxed_in": "r²SCAN+rVV10", "starting_structure": "a calculated one, made by putting other elements into a structure from the Materials Project or the Crystallography Open Database and relaxing it with the learned potential PET-OMat"}, "ground_state": {"method": "r²SCAN+rVV10", "program": "dft", "energy_above_hull_meV_per_atom": 21, "band_gap_eV": 2.63, "band_gap_with_spin_orbit_eV": 2.44, "magnetic_order": "antiferromagnetic"}, "notes_on_the_results": {"notes": ["The gap with spin–orbit coupling is HSE06's, less the 0.19 eV that the coupling takes from the gap in r²SCAN+rVV10 on this structure.", "The remaining notes are on the crystal's structure and ground state.", "The ground state's band edges weren't searched for again with spin–orbit coupling, so its gap with that may be too wide."]}, "run_times": {"this_property": ["HSE06 single point with band energies (20 atoms, 16 k-points, bands at 1 k-point, spin-polarised): 68 s on 32 vCPUs (AMD EPYC)."]}}